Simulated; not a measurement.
{"material": "amorphous Y₀.₉Ge₀.₁O₁.₅₅ on GaN", "family": "amorphous insulators on GaN and silicon carbide", "design": {"channel": "GaN", "host": "Y", "guest": "Ge", "share": 0.1, "nitrogen": 0}, "what": "one periodic stack of amorphous Y₀.₉Ge₀.₁O₁.₅₅ and GaN(0001), with two interfaces", "formula": "Ga120Y36Ge4H18N120O71", "method": "Quenched from the melt with the learned potential PET-MAD, and partly relaxed in r²SCAN with the channel's inner planes held. The barriers use this stack's line-up, HSE06 edges for the channel, and dielectric-dependent PBE0 edges for the vibrating glass. The channel is two mirrored halves, whose backs are capped with hydrogen and face each other across a gap.", "check_against_measurements": {"summary": "Barriers for holes were compared with 18 photoemission values from three groups, mostly of simple oxides on GaN. A change of insulator within one group's values was 0.63 eV off, against 1.03 eV for predicting no change, but among the metal oxides alone it was hardly better than predicting no change. Barriers for electrons failed the same check (1.6 eV off, no better than no change), and oxynitrides, the interface's own dipole and the other properties are unchecked.", "properties": {"barrier for holes": {"bar": "missed, with an error in a change of 0.63 eV, where 0.5 was allowed and predicting no change gives 1.03", "least_change_taken_as_resolved": "0.65 eV"}}, "failed": {"barrier for electrons": "an error in a change of 1.63 eV, against a bar of 0.50 and 1.60 for predicting no change"}}, "known_limit": "Against 12 measured cases on GaN and SiC, ten of this method's conduction edges were within about 0.8 eV, as often high as low. MgO's was about 3 eV too low, and that of an oxide of Al and Ti 1.5 eV too high. So a change in the barrier for electrons between insulators was no better than predicting none.", "caveats": ["By our own rule, a cell is partly crystallised if its cations' strongest Bragg peak is over half a perfect crystal's. Glassy ones have 0.15 to 0.4 of it, and some lie between.", "The hybrid's gaps of these glasses can miss those of real films by about 2 eV either way. Silica's is 9.9 eV against a measured 8.9 (Afanas'ev and Stesmans, 2000), and MgO's barriers on GaN are 2.3 eV for holes and 0.1 for electrons, against a measured 1.2 and 2.8 (Supardan and colleagues, 2019)."], "quench_ps": 13.8, "partly_crystallised": false, "strongest_bragg_peak_of_the_cations": 0.243, "barriers_ev": {"electrons": 0.829, "holes": 1.685}, "r2scan_gap_at_one_k_point_ev": 2.404, "largest_force_left_ev_angstrom": 0.075, "structure_from_learned_potential": {"lattice_angstrom": [[9.567, 5.524, 0.0], [-9.567, 5.524, 0.0], [0.0, 0.0, 45.713]], "sites_fractional": [["Ga", 0.0025, 0.5075, 0.6132], ["Ga", 0.1711, 0.8355, 0.6133], ["Ga", 0.9978, 0.0067, 0.6129], ["Ga", 0.1706, 0.3377, 0.613], ["Ga", 0.3369, 0.6662, 0.615], ["Ga", 0.3315, 0.1623, 0.6156], ["Ga", 0.4965, 0.4929, 0.6151], ["Ga", 0.6651, 0.834, 0.6152], ["Ga", 0.5021, 0.0029, 0.6159], ["Ga", 0.6709, 0.3427, 0.6147], ["Ga", 0.8418, 0.681, 0.6149], ["Ga", 0.8368, 0.1755, 0.6128], ["N", 0.1709, 0.6683, 0.5999], ["N", 0.3376, 0.0017, 0.5998], ["N", 0.1688, 0.1707, 0.6], ["N", 0.3358, 0.5017, 0.5995], ["N", 0.501, 0.8363, 0.6006], ["N", 0.4989, 0.3295, 0.6004], ["N", 0.666, 0.6662, 0.6015], ["N", 0.829, 0.0037, 0.5999], ["N", 0.6682, 0.1723, 0.6011], ["N", 0.8371, 0.5093, 0.6002], ["N", 0.007, 0.8434, 0.5992], ["N", 0.0036, 0.3398, 0.5996], ["Ga", 0.1678, 0.667, 0.5571], ["Ga", 0.3343, 0.0006, 0.5574], ["Ga", 0.1676, 0.1671, 0.5572], ["Ga", 0.3341, 0.5006, 0.5571], ["Ga", 0.5001, 0.834, 0.5578], ["Ga", 0.4995, 0.3325, 0.5576], ["Ga", 0.6664, 0.6663, 0.558], ["Ga", 0.8323, 1.0, 0.557], ["Ga", 0.666, 0.167, 0.5577], ["Ga", 0.8336, 0.5013, 0.5573], ["Ga", 0.001, 0.8344, 0.5569], ["Ga", 0.0007, 0.3343, 0.5568], ["N", 0.0, 0.5, 0.543], ["N", 0.1667, 0.8333, 0.543], ["N", 0.0, 0.0, 0.543], ["N", 0.1667, 0.3333, 0.543], ["N", 0.3333, 0.6667, 0.543], ["N", 0.3333, 0.1667, 0.543], ["N", 0.5, 0.5, 0.543], ["N", 0.6667, 0.8333, 0.543], ["N", 0.5, 0.0, 0.543], ["N", 0.6667, 0.3333, 0.543], ["N", 0.8333, 0.6667, 0.543], ["N", 0.8333, 0.1667, 0.543], ["Ga", 0.0, 0.5, 0.5001], ["Ga", 0.1667, 0.8333, 0.5001], ["Ga", 0.0, 0.0, 0.5001], ["Ga", 0.1667, 0.3333, 0.5001], ["Ga", 0.3333, 0.6667, 0.5001], ["Ga", 0.3333, 0.1667, 0.5001], ["Ga", 0.5, 0.5, 0.5001], ["Ga", 0.6667, 0.8333, 0.5001], ["Ga", 0.5, 0.0, 0.5001], ["Ga", 0.6667, 0.3333, 0.5001], ["Ga", 0.8333, 0.6667, 0.5001], ["Ga", 0.8333, 0.1667, 0.5001], ["N", 0.1667, 0.6667, 0.4861], ["N", 0.3333, 1.0, 0.4861], ["N", 0.1667, 0.1667, 0.4861], ["N", 0.3333, 0.5, 0.4861], ["N", 0.5, 0.8333, 0.4861], ["N", 0.5, 0.3333, 0.4861], ["N", 0.6667, 0.6667, 0.4861], ["N", 0.8333, 1.0, 0.4861], ["N", 0.6667, 0.1667, 0.4861], ["N", 0.8333, 0.5, 0.4861], ["N", 0.0, 0.8333, 0.4861], ["N", 1.0, 0.3333, 0.4861], ["Ga", 0.1667, 0.6667, 0.4433], ["Ga", 0.3333, 1.0, 0.4433], ["Ga", 0.1667, 0.1667, 0.4433], ["Ga", 0.3333, 0.5, 0.4433], ["Ga", 0.5, 0.8333, 0.4433], ["Ga", 0.5, 0.3333, 0.4433], ["Ga", 0.6667, 0.6667, 0.4433], ["Ga", 0.8333, 1.0, 0.4433], ["Ga", 0.6667, 0.1667, 0.4433], ["Ga", 0.8333, 0.5, 0.4433], ["Ga", 0.0, 0.8333, 0.4433], ["Ga", 1.0, 0.3333, 0.4433], ["N", 0.0, 0.5, 0.4293], ["N", 0.1667, 0.8333, 0.4293], ["N", 0.0, 0.0, 0.4293], ["N", 0.1667, 0.3333, 0.4293], ["N", 0.3333, 0.6667, 0.4293], ["N", 0.3333, 0.1667, 0.4293], ["N", 0.5, 0.5, 0.4293], ["N", 0.6667, 0.8333, 0.4293], ["N", 0.5, 0.0, 0.4293], ["N", 0.6667, 0.3333, 0.4293], ["N", 0.8333, 0.6667, 0.4293], ["N", 0.8333, 0.1667, 0.4293], ["Ga", 0.0, 0.5, 0.3865], ["Ga", 0.1667, 0.8333, 0.3865], ["Ga", 0.0, 0.0, 0.3865], ["Ga", 0.1667, 0.3333, 0.3865], ["Ga", 0.3333, 0.6667, 0.3865], ["Ga", 0.3333, 0.1667, 0.3865], ["Ga", 0.5, 0.5, 0.3865], ["Ga", 0.6667, 0.8333, 0.3865], ["Ga", 0.5, 0.0, 0.3865], ["Ga", 0.6667, 0.3333, 0.3865], ["Ga", 0.8333, 0.6667, 0.3865], ["Ga", 0.8333, 0.1667, 0.3865], ["N", 0.1667, 0.6667, 0.3725], ["N", 0.3333, 1.0, 0.3725], ["N", 0.1667, 0.1667, 0.3725], ["N", 0.3333, 0.5, 0.3725], ["N", 0.5, 0.8333, 0.3725], ["N", 0.5, 0.3333, 0.3725], ["N", 0.6667, 0.6667, 0.3725], ["N", 0.8333, 1.0, 0.3725], ["N", 0.6667, 0.1667, 0.3725], ["N", 0.8333, 0.5, 0.3725], ["N", 0.0, 0.8333, 0.3725], ["N", 1.0, 0.3333, 0.3725], ["H", 0.3333, 1.0, 0.3502], ["H", 0.1667, 0.1667, 0.3502], ["H", 0.3333, 0.5, 0.3502], ["H", 0.5, 0.8333, 0.3502], ["H", 0.6667, 0.6667, 0.3502], ["H", 0.6667, 0.1667, 0.3502], ["H", 0.8333, 0.5, 0.3502], ["H", 0.0, 0.8333, 0.3502], ["H", 1.0, 0.3333, 0.3502], ["Ga", 0.9976, 0.5004, 0.9981], ["Ga", 0.1671, 0.8326, 0.0026], ["Ga", 0.9966, 0.9971, 0.0006], ["Ga", 0.1665, 0.3297, 0.9979], ["Ga", 0.3297, 0.6542, 0.9999], ["Ga", 0.3288, 0.1682, 0.0003], ["Ga", 0.5137, 0.4988, 0.0007], ["Ga", 0.6633, 0.8314, 0.9987], ["Ga", 0.499, 0.9942, 0.0012], ["Ga", 0.6593, 0.3186, 0.9992], ["Ga", 0.837, 0.6667, 0.999], ["Ga", 0.8366, 0.1648, 0.9981], ["N", 0.1658, 0.6618, 0.0138], ["N", 0.3359, 0.003, 0.0143], ["N", 0.1616, 0.1645, 0.0143], ["N", 0.3377, 0.4909, 0.0134], ["N", 0.4949, 0.8252, 0.0138], ["N", 0.4998, 0.3273, 0.0146], ["N", 0.6724, 0.6703, 0.0139], ["N", 0.8291, 0.9973, 0.0138], ["N", 0.6683, 0.1594, 0.014], ["N", 0.8275, 0.4937, 0.0124], ["N", 0.9988, 0.8317, 0.0148], ["N", 0.002, 0.3347, 0.0123], ["Ga", 0.1665, 0.6653, 0.0566], ["Ga", 0.3342, 0.0012, 0.057], ["Ga", 0.166, 0.1668, 0.0567], ["Ga", 0.3337, 0.498, 0.0563], ["Ga", 0.4996, 0.832, 0.0566], ["Ga", 0.5002, 0.3324, 0.0569], ["Ga", 0.6679, 0.6678, 0.0565], ["Ga", 0.8324, 0.9999, 0.0563], ["Ga", 0.6676, 0.1661, 0.0566], ["Ga", 0.8326, 0.4992, 0.0559], ["Ga", 0.9992, 0.8331, 0.0571], ["Ga", 0.0005, 0.3336, 0.0557], ["N", 0.0, 0.5, 0.0708], ["N", 0.1667, 0.8333, 0.0708], ["N", 0.0, 0.0, 0.0708], ["N", 0.1667, 0.3333, 0.0708], ["N", 0.3333, 0.6667, 0.0708], ["N", 0.3333, 0.1667, 0.0708], ["N", 0.5, 0.5, 0.0708], ["N", 0.6667, 0.8333, 0.0708], ["N", 0.5, 0.0, 0.0708], ["N", 0.6667, 0.3333, 0.0708], ["N", 0.8333, 0.6667, 0.0708], ["N", 0.8333, 0.1667, 0.0708], ["Ga", 0.0, 0.5, 0.1136], ["Ga", 0.1667, 0.8333, 0.1136], ["Ga", 0.0, 0.0, 0.1136], ["Ga", 0.1667, 0.3333, 0.1136], ["Ga", 0.3333, 0.6667, 0.1136], ["Ga", 0.3333, 0.1667, 0.1136], ["Ga", 0.5, 0.5, 0.1136], ["Ga", 0.6667, 0.8333, 0.1136], ["Ga", 0.5, 0.0, 0.1136], ["Ga", 0.6667, 0.3333, 0.1136], ["Ga", 0.8333, 0.6667, 0.1136], ["Ga", 0.8333, 0.1667, 0.1136], ["N", 0.1667, 0.6667, 0.1276], ["N", 0.3333, 1.0, 0.1276], ["N", 0.1667, 0.1667, 0.1276], ["N", 0.3333, 0.5, 0.1276], ["N", 0.5, 0.8333, 0.1276], ["N", 0.5, 0.3333, 0.1276], ["N", 0.6667, 0.6667, 0.1276], ["N", 0.8333, 1.0, 0.1276], ["N", 0.6667, 0.1667, 0.1276], ["N", 0.8333, 0.5, 0.1276], ["N", 0.0, 0.8333, 0.1276], ["N", 1.0, 0.3333, 0.1276], ["Ga", 0.1667, 0.6667, 0.1704], ["Ga", 0.3333, 1.0, 0.1704], ["Ga", 0.1667, 0.1667, 0.1704], ["Ga", 0.3333, 0.5, 0.1704], ["Ga", 0.5, 0.8333, 0.1704], ["Ga", 0.5, 0.3333, 0.1704], ["Ga", 0.6667, 0.6667, 0.1704], ["Ga", 0.8333, 1.0, 0.1704], ["Ga", 0.6667, 0.1667, 0.1704], ["Ga", 0.8333, 0.5, 0.1704], ["Ga", 0.0, 0.8333, 0.1704], ["Ga", 1.0, 0.3333, 0.1704], ["N", 0.0, 0.5, 0.1844], ["N", 0.1667, 0.8333, 0.1844], ["N", 0.0, 0.0, 0.1844], ["N", 0.1667, 0.3333, 0.1844], ["N", 0.3333, 0.6667, 0.1844], ["N", 0.3333, 0.1667, 0.1844], ["N", 0.5, 0.5, 0.1844], ["N", 0.6667, 0.8333, 0.1844], ["N", 0.5, 0.0, 0.1844], ["N", 0.6667, 0.3333, 0.1844], ["N", 0.8333, 0.6667, 0.1844], ["N", 0.8333, 0.1667, 0.1844], ["Ga", 0.0, 0.5, 0.2273], ["Ga", 0.1667, 0.8333, 0.2273], ["Ga", 0.0, 0.0, 0.2273], ["Ga", 0.1667, 0.3333, 0.2273], ["Ga", 0.3333, 0.6667, 0.2273], ["Ga", 0.3333, 0.1667, 0.2273], ["Ga", 0.5, 0.5, 0.2273], ["Ga", 0.6667, 0.8333, 0.2273], ["Ga", 0.5, 0.0, 0.2273], ["Ga", 0.6667, 0.3333, 0.2273], ["Ga", 0.8333, 0.6667, 0.2273], ["Ga", 0.8333, 0.1667, 0.2273], ["N", 0.1667, 0.6667, 0.2413], ["N", 0.3333, 1.0, 0.2413], ["N", 0.1667, 0.1667, 0.2413], ["N", 0.3333, 0.5, 0.2413], ["N", 0.5, 0.8333, 0.2413], ["N", 0.5, 0.3333, 0.2413], ["N", 0.6667, 0.6667, 0.2413], ["N", 0.8333, 1.0, 0.2413], ["N", 0.6667, 0.1667, 0.2413], ["N", 0.8333, 0.5, 0.2413], ["N", 0.0, 0.8333, 0.2413], ["N", 1.0, 0.3333, 0.2413], ["H", 0.3333, 1.0, 0.2636], ["H", 0.1667, 0.1667, 0.2636], ["H", 0.3333, 0.5, 0.2636], ["H", 0.5, 0.8333, 0.2636], ["H", 0.6667, 0.6667, 0.2636], ["H", 0.6667, 0.1667, 0.2636], ["H", 0.8333, 0.5, 0.2636], ["H", 0.0, 0.8333, 0.2636], ["H", 1.0, 0.3333, 0.2636], ["Y", 0.0305, 0.367, 0.8033], ["O", 0.8826, 0.7206, 0.6539], ["O", 0.5037, 0.311, 0.7786], ["O", 0.1813, 0.8279, 0.6534], ["O", 0.4365, 0.6179, 0.9011], ["Y", 0.9099, 0.0974, 0.8568], ["Y", 0.241, 0.3912, 0.8694], ["O", 0.4578, 0.8538, 0.8376], ["O", 0.8903, 0.6073, 0.8984], ["O", 0.5461, 0.6313, 0.8285], ["O", 0.2372, 0.5257, 0.7779], ["O", 0.926, 0.8819, 0.775], ["Y", 0.1307, 0.1323, 0.9285], ["O", 0.6517, 0.8288, 0.9577], ["O", 0.804, 0.9417, 0.724], ["Y", 0.7296, 0.4689, 0.9347], ["Y", 0.3838, 0.1, 0.7587], ["O", 0.128, 0.7636, 0.7703], ["O", 0.7929, 0.8492, 0.8873], ["O", 0.6819, 0.6068, 0.7052], ["O", 0.5779, 0.9484, 0.8967], ["O", 0.2108, 0.116, 0.776], ["Y", 0.3376, 0.018, 0.9396], ["Y", 0.0291, 0.0808, 0.7508], ["O", 0.102, 0.5161, 0.8917], ["Y", 0.3361, 0.8171, 0.68], ["O", 0.5531, 0.0473, 0.7742], ["O", 0.9843, 0.7685, 0.7155], ["O", 0.1742, 0.8493, 0.9634], ["O", 0.9767, 0.0174, 0.6527], ["O", 0.1485, 0.6484, 0.7128], ["Y", 0.0733, 0.7057, 0.9282], ["Y", 0.251, 0.5377, 0.7313], ["Y", 0.0848, 0.9316, 0.6758], ["O", 0.9911, 0.5212, 0.8331], ["Y", 0.5841, 0.7839, 0.8679], ["O", 0.9898, 0.5133, 0.9572], ["Y", 0.582, 0.4497, 0.816], ["O", 0.1458, 0.768, 0.8602], ["O", 0.3276, 0.2991, 0.9023], ["Ge", 0.4686, 0.2862, 0.878], ["O", 0.505, 0.0068, 0.6569], ["Ge", 0.0179, 0.3592, 0.6684], ["O", 0.2931, 0.8282, 0.913], ["O", 0.4444, 0.7494, 0.7155], ["Ge", 0.1319, 0.6044, 0.858], ["O", 0.5625, 0.4991, 0.9612], ["O", 0.4425, 0.2247, 0.7161], ["Y", 0.3647, 0.9321, 0.8689], ["Ge", 0.1345, 0.7761, 0.7327], ["Y", 0.9481, 0.7906, 0.8695], ["O", 0.46, 0.4564, 0.6545], ["Y", 0.5702, 0.4277, 0.7371], ["O", 0.2845, 0.9309, 0.7206], ["Y", 0.4533, 0.7871, 0.9325], ["O", 0.4923, 0.9796, 0.96], ["O", 0.6875, 0.3683, 0.6549], ["O", 0.8563, 0.6764, 0.9578], ["O", 0.2517, 0.5656, 0.8412], ["Y", 0.0051, 0.3583, 0.9301], ["O", 0.8603, 0.2103, 0.655], ["Y", 0.84, 0.5524, 0.6816], ["Y", 0.8066, 0.4094, 0.8661], ["Y", 0.8485, 0.2952, 0.7384], ["O", 0.1651, 0.3262, 0.9559], ["Y", 0.7693, 0.8059, 0.8086], ["O", 0.3062, 0.1751, 0.96], ["Y", 0.521, 0.638, 0.6807], ["O", 0.0711, 0.9166, 0.9106], ["O", 0.692, 0.1076, 0.7112], ["O", 0.9965, 0.9621, 0.8385], ["Y", 0.9335, 0.6222, 0.7936], ["O", 0.0444, 0.2243, 0.8964], ["O", 0.8284, 0.2336, 0.8386], ["O", 0.1575, 0.3431, 0.6547], ["O", 0.9542, 0.2133, 0.7676], ["O", 0.3867, 0.4601, 0.7164], ["O", 0.9776, 0.0014, 0.9607], ["O", 0.6133, 0.4298, 0.8936], ["Y", 0.2947, 0.2788, 0.6848], ["O", 0.3642, 0.0487, 0.8302], ["Y", 0.2105, 0.1141, 0.8223], ["O", 0.3279, 0.6154, 0.9604], ["Y", 0.6715, 0.1274, 0.9308], ["O", 0.7363, 0.3872, 0.7165], ["O", 0.6372, 0.2758, 0.9593], ["Y", 0.8273, 0.8329, 0.9352], ["O", 0.3009, 0.1296, 0.6554], ["O", 0.8041, 0.3172, 0.9081], ["O", 0.4394, 0.1291, 0.8956], ["O", 0.6047, 0.2938, 0.8454], ["O", 0.6633, 0.8341, 0.6561], ["Y", 0.6014, 0.9236, 0.7423], ["Y", 0.4121, 0.6873, 0.8042], ["O", 0.605, 0.7799, 0.7744], ["Y", 0.3866, 0.4641, 0.9374], ["O", 0.7238, 0.9484, 0.8325], ["Y", 0.7974, 0.7543, 0.7396], ["O", 0.1081, 0.2549, 0.834], ["O", 0.1149, 0.1033, 0.7071], ["O", 0.7259, 0.588, 0.7742], ["O", 0.0009, 0.4993, 0.6553], ["O", 0.8486, 0.1788, 0.9574], ["O", 0.8109, 0.635, 0.8325], ["Y", 0.6065, 0.0847, 0.8209], ["O", 0.3823, 0.3191, 0.8474], ["Y", 0.8098, 0.0157, 0.6791], ["Y", 0.5815, 0.1961, 0.6849], ["O", 0.3542, 0.6634, 0.6551], ["O", 0.0308, 0.357, 0.7068], ["O", 0.9027, 0.4319, 0.7762]]}, "structure_after_r2scan": {"lattice_angstrom": [[9.567, 5.524, 0.0], [-9.567, 5.524, 0.0], [0.0, 0.0, 45.713]], "sites_fractional": [["Ga", 0.001, 0.5055, 0.613], ["Ga", 0.1696, 0.8335, 0.6133], ["Ga", 0.9969, 0.0045, 0.6131], ["Ga", 0.1691, 0.3363, 0.6129], ["Ga", 0.3358, 0.6647, 0.6147], ["Ga", 0.3296, 0.1604, 0.6156], ["Ga", 0.4947, 0.491, 0.615], ["Ga", 0.6638, 0.8325, 0.6153], ["Ga", 0.5005, 0.0015, 0.6157], ["Ga", 0.6694, 0.3407, 0.6148], ["Ga", 0.8399, 0.6782, 0.615], ["Ga", 0.8351, 0.1733, 0.6126], ["N", 0.1696, 0.6665, 0.5999], ["N", 0.3359, 0.0001, 0.5998], ["N", 0.1673, 0.1694, 0.6001], ["N", 0.3345, 0.5001, 0.5994], ["N", 0.5002, 0.8352, 0.6005], ["N", 0.4977, 0.3279, 0.6004], ["N", 0.6645, 0.6649, 0.6016], ["N", 0.8283, 0.0021, 0.6], ["N", 0.6672, 0.1709, 0.601], ["N", 0.8357, 0.5073, 0.6002], ["N", 0.0055, 0.8413, 0.5994], ["N", 0.0022, 0.3381, 0.5996], ["Ga", 0.1676, 0.6669, 0.5571], ["Ga", 0.3341, 0.0004, 0.5574], ["Ga", 0.1674, 0.167, 0.5573], ["Ga", 0.3339, 0.5004, 0.557], ["Ga", 0.5001, 0.834, 0.5577], ["Ga", 0.4993, 0.3322, 0.5577], ["Ga", 0.6662, 0.6662, 0.5581], ["Ga", 0.8321, 0.9997, 0.5571], ["Ga", 0.6658, 0.167, 0.5576], ["Ga", 0.8333, 0.5012, 0.5573], ["Ga", 0.0009, 0.8342, 0.557], ["Ga", 0.0006, 0.3342, 0.5567], ["N", 0.0, 0.5, 0.543], ["N", 0.1667, 0.8333, 0.543], ["N", 0.0, 0.0, 0.543], ["N", 0.1667, 0.3333, 0.543], ["N", 0.3333, 0.6667, 0.543], ["N", 0.3333, 0.1667, 0.543], ["N", 0.5, 0.5, 0.543], ["N", 0.6667, 0.8333, 0.543], ["N", 0.5, 0.0, 0.543], ["N", 0.6667, 0.3333, 0.543], ["N", 0.8333, 0.6667, 0.543], ["N", 0.8333, 0.1667, 0.543], ["Ga", 0.0, 0.5, 0.5001], ["Ga", 0.1667, 0.8333, 0.5001], ["Ga", 0.0, 0.0, 0.5001], ["Ga", 0.1667, 0.3333, 0.5001], ["Ga", 0.3333, 0.6667, 0.5001], ["Ga", 0.3333, 0.1667, 0.5001], ["Ga", 0.5, 0.5, 0.5001], ["Ga", 0.6667, 0.8333, 0.5001], ["Ga", 0.5, 0.0, 0.5001], ["Ga", 0.6667, 0.3333, 0.5001], ["Ga", 0.8333, 0.6667, 0.5001], ["Ga", 0.8333, 0.1667, 0.5001], ["N", 0.1667, 0.6667, 0.4861], ["N", 0.3333, 1.0, 0.4861], ["N", 0.1667, 0.1667, 0.4861], ["N", 0.3333, 0.5, 0.4861], ["N", 0.5, 0.8333, 0.4861], ["N", 0.5, 0.3333, 0.4861], ["N", 0.6667, 0.6667, 0.4861], ["N", 0.8333, 1.0, 0.4861], ["N", 0.6667, 0.1667, 0.4861], ["N", 0.8333, 0.5, 0.4861], ["N", 0.0, 0.8333, 0.4861], ["N", 1.0, 0.3333, 0.4861], ["Ga", 0.1667, 0.6667, 0.4433], ["Ga", 0.3333, 1.0, 0.4433], ["Ga", 0.1667, 0.1667, 0.4433], ["Ga", 0.3333, 0.5, 0.4433], ["Ga", 0.5, 0.8333, 0.4433], ["Ga", 0.5, 0.3333, 0.4433], ["Ga", 0.6667, 0.6667, 0.4433], ["Ga", 0.8333, 1.0, 0.4433], ["Ga", 0.6667, 0.1667, 0.4433], ["Ga", 0.8333, 0.5, 0.4433], ["Ga", 0.0, 0.8333, 0.4433], ["Ga", 1.0, 0.3333, 0.4433], ["N", 0.0, 0.5, 0.4293], ["N", 0.1667, 0.8333, 0.4293], ["N", 0.0, 0.0, 0.4293], ["N", 0.1667, 0.3333, 0.4293], ["N", 0.3333, 0.6667, 0.4293], ["N", 0.3333, 0.1667, 0.4293], ["N", 0.5, 0.5, 0.4293], ["N", 0.6667, 0.8333, 0.4293], ["N", 0.5, 0.0, 0.4293], ["N", 0.6667, 0.3333, 0.4293], ["N", 0.8333, 0.6667, 0.4293], ["N", 0.8333, 0.1667, 0.4293], ["Ga", 0.0, 0.5, 0.3865], ["Ga", 0.1667, 0.8333, 0.3865], ["Ga", 0.0, 0.0, 0.3865], ["Ga", 0.1667, 0.3333, 0.3865], ["Ga", 0.3333, 0.6667, 0.3865], ["Ga", 0.3333, 0.1667, 0.3865], ["Ga", 0.5, 0.5, 0.3865], ["Ga", 0.6667, 0.8333, 0.3865], ["Ga", 0.5, 0.0, 0.3865], ["Ga", 0.6667, 0.3333, 0.3865], ["Ga", 0.8333, 0.6667, 0.3865], ["Ga", 0.8333, 0.1667, 0.3865], ["N", 0.1667, 0.6667, 0.3725], ["N", 0.3333, 1.0, 0.3725], ["N", 0.1667, 0.1667, 0.3725], ["N", 0.3333, 0.5, 0.3725], ["N", 0.5, 0.8333, 0.3725], ["N", 0.5, 0.3333, 0.3725], ["N", 0.6667, 0.6667, 0.3725], ["N", 0.8333, 1.0, 0.3725], ["N", 0.6667, 0.1667, 0.3725], ["N", 0.8333, 0.5, 0.3725], ["N", 0.0, 0.8333, 0.3725], ["N", 1.0, 0.3333, 0.3725], ["H", 0.3333, 1.0, 0.3502], ["H", 0.1667, 0.1667, 0.3502], ["H", 0.3333, 0.5, 0.3502], ["H", 0.5, 0.8333, 0.3502], ["H", 0.6667, 0.6667, 0.3502], ["H", 0.6667, 0.1667, 0.3502], ["H", 0.8333, 0.5, 0.3502], ["H", 0.0, 0.8333, 0.3502], ["H", 1.0, 0.3333, 0.3502], ["Ga", 0.9978, 0.502, 0.998], ["Ga", 0.1673, 0.8339, 0.0024], ["Ga", 0.9968, 0.9984, 0.0004], ["Ga", 0.1666, 0.3312, 0.9977], ["Ga", 0.33, 0.6557, 0.9996], ["Ga", 0.3289, 0.1697, 0.0001], ["Ga", 0.5136, 0.5002, 0.0005], ["Ga", 0.6637, 0.8327, 0.9984], ["Ga", 0.499, 0.9956, 0.001], ["Ga", 0.6594, 0.32, 0.9993], ["Ga", 0.8369, 0.6683, 0.999], ["Ga", 0.8366, 0.166, 0.998], ["N", 0.1662, 0.6631, 0.0137], ["N", 0.3361, 0.0043, 0.0141], ["N", 0.1618, 0.1659, 0.0141], ["N", 0.3377, 0.4923, 0.0132], ["N", 0.4954, 0.8266, 0.0135], ["N", 0.4999, 0.3287, 0.0145], ["N", 0.6725, 0.6716, 0.0138], ["N", 0.8295, 0.9987, 0.0136], ["N", 0.6686, 0.1606, 0.0139], ["N", 0.8279, 0.4952, 0.0123], ["N", 0.9993, 0.8331, 0.0146], ["N", 0.002, 0.336, 0.0121], ["Ga", 0.1665, 0.6655, 0.0565], ["Ga", 0.3343, 0.0015, 0.0569], ["Ga", 0.1659, 0.167, 0.0566], ["Ga", 0.3337, 0.4982, 0.0562], ["Ga", 0.4996, 0.8322, 0.0565], ["Ga", 0.5001, 0.3326, 0.0569], ["Ga", 0.668, 0.6681, 0.0565], ["Ga", 0.8323, 1.0, 0.0563], ["Ga", 0.6676, 0.1661, 0.0565], ["Ga", 0.8325, 0.4995, 0.0558], ["Ga", 0.9992, 0.8333, 0.057], ["Ga", 0.0005, 0.3338, 0.0557], ["N", 0.0, 0.5, 0.0708], ["N", 0.1667, 0.8333, 0.0708], ["N", 0.0, 0.0, 0.0708], ["N", 0.1667, 0.3333, 0.0708], ["N", 0.3333, 0.6667, 0.0708], ["N", 0.3333, 0.1667, 0.0708], ["N", 0.5, 0.5, 0.0708], ["N", 0.6667, 0.8333, 0.0708], ["N", 0.5, 0.0, 0.0708], ["N", 0.6667, 0.3333, 0.0708], ["N", 0.8333, 0.6667, 0.0708], ["N", 0.8333, 0.1667, 0.0708], ["Ga", 0.0, 0.5, 0.1136], ["Ga", 0.1667, 0.8333, 0.1136], ["Ga", 0.0, 0.0, 0.1136], ["Ga", 0.1667, 0.3333, 0.1136], ["Ga", 0.3333, 0.6667, 0.1136], ["Ga", 0.3333, 0.1667, 0.1136], ["Ga", 0.5, 0.5, 0.1136], ["Ga", 0.6667, 0.8333, 0.1136], ["Ga", 0.5, 0.0, 0.1136], ["Ga", 0.6667, 0.3333, 0.1136], ["Ga", 0.8333, 0.6667, 0.1136], ["Ga", 0.8333, 0.1667, 0.1136], ["N", 0.1667, 0.6667, 0.1276], ["N", 0.3333, 1.0, 0.1276], ["N", 0.1667, 0.1667, 0.1276], ["N", 0.3333, 0.5, 0.1276], ["N", 0.5, 0.8333, 0.1276], ["N", 0.5, 0.3333, 0.1276], ["N", 0.6667, 0.6667, 0.1276], ["N", 0.8333, 1.0, 0.1276], ["N", 0.6667, 0.1667, 0.1276], ["N", 0.8333, 0.5, 0.1276], ["N", 0.0, 0.8333, 0.1276], ["N", 1.0, 0.3333, 0.1276], ["Ga", 0.1667, 0.6667, 0.1704], ["Ga", 0.3333, 1.0, 0.1704], ["Ga", 0.1667, 0.1667, 0.1704], ["Ga", 0.3333, 0.5, 0.1704], ["Ga", 0.5, 0.8333, 0.1704], ["Ga", 0.5, 0.3333, 0.1704], ["Ga", 0.6667, 0.6667, 0.1704], ["Ga", 0.8333, 1.0, 0.1704], ["Ga", 0.6667, 0.1667, 0.1704], ["Ga", 0.8333, 0.5, 0.1704], ["Ga", 0.0, 0.8333, 0.1704], ["Ga", 1.0, 0.3333, 0.1704], ["N", 0.0, 0.5, 0.1844], ["N", 0.1667, 0.8333, 0.1844], ["N", 0.0, 0.0, 0.1844], ["N", 0.1667, 0.3333, 0.1844], ["N", 0.3333, 0.6667, 0.1844], ["N", 0.3333, 0.1667, 0.1844], ["N", 0.5, 0.5, 0.1844], ["N", 0.6667, 0.8333, 0.1844], ["N", 0.5, 0.0, 0.1844], ["N", 0.6667, 0.3333, 0.1844], ["N", 0.8333, 0.6667, 0.1844], ["N", 0.8333, 0.1667, 0.1844], ["Ga", 0.0, 0.5, 0.2273], ["Ga", 0.1667, 0.8333, 0.2273], ["Ga", 0.0, 0.0, 0.2273], ["Ga", 0.1667, 0.3333, 0.2273], ["Ga", 0.3333, 0.6667, 0.2273], ["Ga", 0.3333, 0.1667, 0.2273], ["Ga", 0.5, 0.5, 0.2273], ["Ga", 0.6667, 0.8333, 0.2273], ["Ga", 0.5, 0.0, 0.2273], ["Ga", 0.6667, 0.3333, 0.2273], ["Ga", 0.8333, 0.6667, 0.2273], ["Ga", 0.8333, 0.1667, 0.2273], ["N", 0.1667, 0.6667, 0.2413], ["N", 0.3333, 1.0, 0.2413], ["N", 0.1667, 0.1667, 0.2413], ["N", 0.3333, 0.5, 0.2413], ["N", 0.5, 0.8333, 0.2413], ["N", 0.5, 0.3333, 0.2413], ["N", 0.6667, 0.6667, 0.2413], ["N", 0.8333, 1.0, 0.2413], ["N", 0.6667, 0.1667, 0.2413], ["N", 0.8333, 0.5, 0.2413], ["N", 0.0, 0.8333, 0.2413], ["N", 1.0, 0.3333, 0.2413], ["H", 0.3333, 1.0, 0.2636], ["H", 0.1667, 0.1667, 0.2636], ["H", 0.3333, 0.5, 0.2636], ["H", 0.5, 0.8333, 0.2636], ["H", 0.6667, 0.6667, 0.2636], ["H", 0.6667, 0.1667, 0.2636], ["H", 0.8333, 0.5, 0.2636], ["H", 0.0, 0.8333, 0.2636], ["H", 1.0, 0.3333, 0.2636], ["Y", 0.0333, 0.3711, 0.8028], ["O", 0.8781, 0.714, 0.654], ["O", 0.4978, 0.3061, 0.7791], ["O", 0.1788, 0.8244, 0.6533], ["O", 0.4381, 0.6237, 0.9007], ["Y", 0.912, 0.1022, 0.8562], ["Y", 0.2401, 0.3946, 0.8692], ["O", 0.4609, 0.8574, 0.8373], ["O", 0.8906, 0.6133, 0.8981], ["O", 0.5499, 0.636, 0.8282], ["O", 0.2423, 0.5267, 0.7778], ["O", 0.9263, 0.8705, 0.775], ["Y", 0.1308, 0.1371, 0.9284], ["O", 0.6541, 0.8319, 0.9574], ["O", 0.8034, 0.9401, 0.7247], ["Y", 0.7301, 0.4723, 0.9349], ["Y", 0.3799, 0.0945, 0.7588], ["O", 0.1365, 0.7651, 0.7699], ["O", 0.7979, 0.8592, 0.8866], ["O", 0.6776, 0.6011, 0.7054], ["O", 0.5769, 0.9525, 0.8963], ["O", 0.2067, 0.109, 0.7758], ["Y", 0.3347, 0.0188, 0.9391], ["Y", 0.0255, 0.0745, 0.7509], ["O", 0.0988, 0.5179, 0.8906], ["Y", 0.3349, 0.8142, 0.6796], ["O", 0.5522, 0.0445, 0.7738], ["O", 0.9791, 0.7629, 0.7163], ["O", 0.1747, 0.8493, 0.9632], ["O", 0.9761, 0.0116, 0.6528], ["O", 0.1464, 0.6456, 0.7122], ["Y", 0.0738, 0.707, 0.928], ["Y", 0.2479, 0.5349, 0.7314], ["Y", 0.0845, 0.928, 0.6764], ["O", 0.9938, 0.5264, 0.8321], ["Y", 0.5863, 0.7895, 0.8678], ["O", 0.9901, 0.5157, 0.957], ["Y", 0.5835, 0.4531, 0.8159], ["O", 0.1486, 0.7732, 0.8593], ["O", 0.3253, 0.3024, 0.9019], ["Ge", 0.4711, 0.293, 0.878], ["O", 0.5013, 0.0046, 0.6565], ["Ge", 0.0139, 0.3552, 0.6681], ["O", 0.2932, 0.8302, 0.9126], ["O", 0.4421, 0.7459, 0.7154], ["Ge", 0.1339, 0.6091, 0.8571], ["O", 0.5611, 0.5015, 0.961], ["O", 0.4376, 0.2201, 0.7162], ["Y", 0.3675, 0.9362, 0.8688], ["Ge", 0.1326, 0.7732, 0.7323], ["Y", 0.9531, 0.7985, 0.8694], ["O", 0.4574, 0.4539, 0.6543], ["Y", 0.5651, 0.4213, 0.7372], ["O", 0.2786, 0.929, 0.7193], ["Y", 0.4547, 0.7909, 0.9324], ["O", 0.4916, 0.9826, 0.9597], ["O", 0.6849, 0.3638, 0.6551], ["O", 0.8557, 0.6796, 0.9578], ["O", 0.2553, 0.5717, 0.8408], ["Y", 0.0039, 0.3603, 0.9298], ["O", 0.8583, 0.2047, 0.6547], ["Y", 0.8364, 0.548, 0.6822], ["Y", 0.8117, 0.417, 0.866], ["Y", 0.8461, 0.2922, 0.7385], ["O", 0.165, 0.3298, 0.9557], ["Y", 0.7725, 0.8084, 0.8092], ["O", 0.3059, 0.1765, 0.9599], ["Y", 0.5185, 0.6346, 0.6808], ["O", 0.0758, 0.9219, 0.9104], ["O", 0.6897, 0.1035, 0.7108], ["O", 0.0006, 0.968, 0.8379], ["Y", 0.9368, 0.6291, 0.7928], ["O", 0.0439, 0.2281, 0.896], ["O", 0.8293, 0.2387, 0.8379], ["O", 0.1546, 0.3404, 0.6546], ["O", 0.9567, 0.214, 0.7675], ["O", 0.3824, 0.4568, 0.7161], ["O", 0.9783, 0.0029, 0.9605], ["O", 0.6098, 0.437, 0.895], ["Y", 0.2909, 0.2755, 0.6847], ["O", 0.3703, 0.0543, 0.8296], ["Y", 0.2158, 0.1203, 0.822], ["O", 0.3293, 0.619, 0.9601], ["Y", 0.6704, 0.1319, 0.9307], ["O", 0.7308, 0.3805, 0.7166], ["O", 0.6384, 0.2798, 0.9594], ["Y", 0.8291, 0.8362, 0.9347], ["O", 0.2978, 0.1266, 0.6554], ["O", 0.8032, 0.3223, 0.9081], ["O", 0.4385, 0.1336, 0.8953], ["O", 0.6068, 0.3037, 0.8466], ["O", 0.6622, 0.833, 0.6564], ["Y", 0.6002, 0.9219, 0.7418], ["Y", 0.416, 0.6908, 0.8039], ["O", 0.6104, 0.7806, 0.7737], ["Y", 0.3879, 0.4679, 0.9368], ["O", 0.7259, 0.9531, 0.8318], ["Y", 0.7865, 0.748, 0.7404], ["O", 0.1103, 0.2596, 0.8335], ["O", 0.11, 0.1009, 0.7072], ["O", 0.7216, 0.5804, 0.7744], ["O", 0.9968, 0.4949, 0.655], ["O", 0.8477, 0.1817, 0.9571], ["O", 0.8142, 0.6399, 0.8323], ["Y", 0.6072, 0.086, 0.8204], ["O", 0.3832, 0.324, 0.8474], ["Y", 0.8117, 0.0132, 0.6796], ["Y", 0.5777, 0.1917, 0.685], ["O", 0.3531, 0.6612, 0.6548], ["O", 0.0246, 0.3525, 0.7065], ["O", 0.9103, 0.4393, 0.7749]]}, "definitions": "The barrier for holes is the channel's valence edge less the insulator's, and that for electrons is the insulator's conduction edge less the channel's. By our own rule, the glass's valence edge passes over one filled level for every 20 anions, which in oxides usually puts it 0.2 to 0.7 eV under the highest, and with nitrogen can put it further. Its conduction edge passes over up to as many empty levels that are spread over fewer than ten atoms.", "run_times": ["r²SCAN and HSE06 on the channel's crystal (4 atoms): 11 s on 16 vCPUs (Intel Xeon).", "melt, quench and vibrations of the glass with PET-MAD, 6 runs (102 atoms): 1,871 to 2,414 s each on 4 vCPUs (AMD EPYC).", "r²SCAN relaxation of the glass in the DFT code, 6 runs (102 atoms): 98 to 624 s each on 16 vCPUs (AMD EPYC, Intel Xeon).", "levels of the glass in the DFT code, once with HSE06 and twice with dielectric-dependent PBE0, 6 runs (102 atoms): 243 to 531 s each on 16 vCPUs (AMD EPYC, Intel Xeon).", "melt and quench of the insulator on the channel with PET-MAD, 10 runs (279 atoms): 704 to 1,268 s each on 16 vCPUs (AMD EPYC, Intel Xeon).", "r²SCAN relaxation of the stack in the DFT code, 10 runs (369 atoms): 360 to 1,029 s each on 16 vCPUs (Intel Xeon)."]}